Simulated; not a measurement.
{"formula": "Y2Al2GeSi", "space_group": "Amm2", "property": "optical response and colour of a metal", "method": {"name": "r²SCAN", "program": "dft", "known_error": "In our tests on 21 metals, its reflectance near 633 nm missed the measured one by 4 percentage points in the median, but by 19 to 28 in copper, TiN and AuAl₂, and in an earlier test by 38 in VN."}, "notes": ["The spectrum is that of independent particles, without local fields or spin–orbit coupling. The free electrons' damping isn't calculated, but taken as 0.1 eV. The transitions between bands are smeared by 0.1 eV, and their lifetimes, which would smooth peaks and dips, are left out.", "A reflectance is a flat surface's at normal incidence, and the colour is that of its mirror reflection in daylight. They and ε are means over polarisations. The film is free-standing and has that mean ε, and the sunlight is AM1.5G. The sphere is far smaller than the wavelength, and a value for a range is a mean over photon energy. The dip is the lowest clear local minimum from 390 to 750 nm, and its place is only rough.", "The lowest plasmon is taken as the first energy at which ε₁ rises through zero with an ε₂ under 2, or under 5 if that zero is sharp. The strongest peak of energy loss can lie far higher. Over 8 eV ε₁ often grazes zero, so the plasmon can be many eV wide, and another zero could have counted. Its energy hasn't been tested against measurement."], "values": {"unscreened_plasma_energy_of_free_electrons_eV": 4.22, "least_unscreened_plasma_energy_over_polarisations_eV": 3.22, "polarisation_of_plasmon_and_onset": "along b", "lowest_plasmon_eV": 15.41, "interband_onset_eV": null, "reflectance_percent": {"450 nm": 53, "550 nm": 51, "633 nm": 53, "650 nm": 53}, "permittivity_at_633_nm": {"ε1": 4.6, "ε2": 22}, "dip_in_reflectance": {"wavelength_nm": 550, "reflectance_percent": 51}, "interband_ε2": {"0.5 eV": 20, "0.75 eV": 22, "1 eV": 29, "1.25 eV": 25, "1.5 eV": 23, "2 eV": 21, "3 eV": 18, "5 eV": 9.4}, "colour_CIELAB": {"L*": 77, "a*": 2, "b*": -2, "C*": 2}, "sunlight_absorbed_by_an_opaque_piece_percent": 45, "daylight_through_a_10_nm_film_percent": 21, "width_of_hyperbolic_range_eV": 0.0, "absorption_of_a_small_sphere_in_water_um2_per_um3": {"400 to 700 nm": 11, "700 to 1350 nm": 4.5}, "mean_interband_ε2_from_800_to_2500_nm": 24}, "structure": {"cell": {"a": 5.732, "b": 4.012, "c": 10.401}, "sites": [["Y", "2a", 0, 0, 0], ["Y", "2b", 0.5, 0, 0.3841], ["Al", "4c", 0.2536, 0, 0.6888], ["Ge", "2a", 0, 0, 0.2939], ["Si", "2b", 0.5, 0, 0.0899]], "relaxed_in": "r²SCAN", "starting_structure": "a calculated one from the Open Quantum Materials Database"}, "ground_state": {"method": "r²SCAN", "program": "dft", "energy_above_hull_meV_per_atom": 0, "magnetic_order": "none"}, "notes_on_the_results": {"notes": ["The free electrons' plasma energy is 4.22 eV (4.3 along a, 5.0 along b and 3.2 along c). The plasmon is given for light polarised along b, where the crystal conducts best. That polarisation's ε₁ first rises through zero at 0.85 eV, but with an ε₂ of 35 that is too damped to count as a plasmon. The lowest zero that is sharp, or has little loss, is the plasmon at 15.41 eV.", "Up to 8 eV, the mean ε₂ of the transitions between bands has a local peak of 29 at 1.0 eV. For light polarised along b, the ε₂ of the transitions between bands is already over 1 at 0.3 eV, the lowest energy that is looked at, so no onset is given. A clear window, in which it stays under 1 just above the plasmon, is looked for only where the plasmon lies under 5 eV.", "At 633 nm, by axis, ε is 6.6 + 26i along a, −3.6 + 21i along b and 11 + 18i along c. Depending on the polarisation, it reflects 55% along a, 58% along b and 47% along c, a contrast of 11 points.", "The absorption of a small sphere of it in water has no strong, clear peak between 0.5 and 5 eV, but rises to 55 μm² per μm³ by 5 eV. The sphere's plasmon needs ε₁ near −3.5 and a small ε₂.", "From 2.55 eV to 3.29 eV, ε₁ is negative for one polarisation and positive for another, and that is the widest of several such stretches. But to count as hyperbolic it has to be larger in size than ε₂ in both, and no such range is 0.05 eV wide. Within that stretch it comes nearest at 2.85 eV, where ε is −4.5 + 22i along a, 0.94 + 18i along b and 4.2 + 21i along c."]}, "run_times": {"this_property": ["r²SCAN single point with independent-particle optics (6 atoms, 540 k-points, 45 empty bands, k·p interpolation between the k-points): 13 min on 4 vCPUs (AMD EPYC)."]}}